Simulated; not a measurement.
{"formula": "CoRuGaGe", "space_group": "F-43m", "property": "magnetic ground state among collinear orders", "method": {"name": "r²SCAN", "program": "dft", "known_error": "On metals of V to Ni other than oxides and halides in our tests, it told rightly whether a magnet has a net moment or is an antiferromagnet in 82 of 96, made strong magnets' net moments 14% too large on average, and gave moments to 13 of 22 that have no magnetic order. Its competing phases and elements may have used any of our builds. Put on one zero, their energies agreed within 0.13 meV per atom in nine of ten, but about one magnetic run in fifty ended in another state."}, "notes": ["The moments are spins alone, and a site's is that within a sphere whose radius is about 0.4 of its atom's shortest bond.", "r²SCAN puts the magnetic metals Cr, Fe and Co too low in energy beside many of their compounds, so one that has been made can seem unstable, most of all where that element is among its competing phases.", "Plain r²SCAN's moments in the antiferromagnetic metals that we tested were about right where the measured ones are large, but 1 to 2 μB too high where those are about 2 μB or less. Plain r²SCAN also gives moments, small or large, to many metals that have no magnetic order."], "caution": "Some of these results are doubtful; see the notes after them.", "values": {"magnetic_order": "antiferromagnetic", "kind_of_order_is_decided_in_this_method": true, "net_moment_μB_per_formula_unit": 0.0, "site_moments_μB": {"Co": [0.89, -0.89], "Ru": [0.05, -0.05]}, "list_of_orders": [{"order": "the ground state's order (spins opposed in 2/3 of the Co–Co pairs at 4.16 Å)", "energy_meV_per_magnetic_atom": -49}, {"order": "parallel spins (0.4 μB on Co)", "energy_meV_per_magnetic_atom": 0}, {"order": "no moments", "energy_meV_per_magnetic_atom": 5.3}]}, "structure": {"cell": {"a": 5.893}, "sites": [["Co", "4a", 0, 0, 0], ["Ru", "4b", 0.5, 0.5, 0.5], ["Ga", "4c", 0.25, 0.25, 0.25], ["Ge", "4d", 0.75, 0.75, 0.75]], "relaxed_in": "r²SCAN", "starting_structure": "a calculated one from the Alexandria database"}, "ground_state": {"method": "r²SCAN", "program": "dft", "energy_above_hull_meV_per_atom": 138}, "notes_on_the_results": {"notes": ["By their coarse meshes of k-points, the list's energies can be several meV off.", "Spins are opposed in 2/3 of the Co–Co pairs at 4.17 Å and in none at 5.89 Å. The spins form alternating (100) layers, 2.9 Å apart.", "This is the lowest state found from five collinear starts. The list's distances and energies, per Co, are from rougher runs with fewer k-points, on the structure relaxed from parallel spins. With the two compared states relaxed and with the full k-points, this state lies 54 meV per Co below parallel spins.", "In its magnetic order, a distortion strains the crystal by up to 0.4%, which is averaged out in the structure that is given."]}}